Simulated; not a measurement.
{"formula": "Ti4Sb2N", "space_group": "I4/mmm", "property": "Mössbauer parameters", "of": {"nucleus": "121Sb"}, "method": {"name": "r²SCAN", "program": "dft", "known_error": "In our tests its isomer shifts missed 16 measured ones by 0.5 mm/s on average, and its quadrupole couplings missed 83 measured ones of various elements, three of them Sb's, by 10% in the median."}, "notes": ["The parameters are for atoms at rest. Velocities are for the γ ray of 37.13 keV. The coupling is eQVzz, for the ground level's tabulated quadrupole moment Q of −543 mb (Stone, IAEA, INDC(NDS)-0833, 2021).", "The hyperfine field rests on the calculated magnetic order, leaves out its orbital and dipolar parts, and isn't given as a value. At Sb in Pd₂MnSb it was 15% too large (Phys. Rev. C 13, OSTI 7362589).", "The isomer shift is against InSb, from the density at the nucleus by a straight line that is fitted to the measured shifts of 16 sites. In our tests that line put InSb itself at +0.47 mm/s, and not at zero. How well it ranks similar crystals hasn't been tested.", "Spin–orbit coupling is left out, which can move the gradients at and beside Sb. In our tests it moved some heavy elements' by next to nothing, and Bi's in Bi₂Se₃ by over half.", "The gradients are those of the magnetic state, whose order, uneven filling of the orbitals or slight distortion can give a site a gradient or an asymmetry that the structure's symmetry forbids.", "A range runs over a site's atoms, which the magnetic state makes differ.", "The remaining notes are on the crystal's structure and ground state.", "r²SCAN can give a metal moments that are too large, or that the real one lacks, and can choose the wrong order."], "caution": "Some of these results are doubtful; see the notes after them.", "values": {"sites": {"Sb": {"isomer_shift_mm_per_s": 1.98, "quadrupole_coupling_mm_per_s": {"from": 0.9, "to": 1.02}, "Vzz_1e21_V_per_m2": {"from": -2.33, "to": -2.06}, "asymmetry": 0.11, "Vzz_axis": "along c (towards a neighbouring Ti)", "contact_hyperfine_field_T": null}}}, "structure": {"cell": {"a": 4.15, "c": 14.021}, "sites": [["Ti", "4c", 0, 0.5, 0], ["Ti", "4e", 0, 0, 0.1493], ["Sb", "4e", 0, 0, 0.3532], ["N", "2a", 0, 0, 0]], "relaxed_in": "r²SCAN", "starting_structure": "a calculated one from the Alexandria database"}, "ground_state": {"method": "r²SCAN", "program": "dft", "energy_above_hull_meV_per_atom": 59, "magnetic_order": "ferrimagnetic", "kind_of_order_is_decided_in_this_method": false}, "notes_on_the_results": {"notes": ["At Sb, a coarser mesh of k-points changes the quadrupole coupling by 0.06 mm/s.", "At Sb the calculation gives a contact hyperfine field of size 3.7 T.", "By Löwdin's projections, Sb's valence shell holds 1.57 s and 3.97 p electrons, of which the p orbital along the axis of Vzz holds 1.34 electrons, and the two across it 1.31 each on average. These counts move charge from anions to cations, so they compare only between sites with like neighbours, and to about 0.03 electron. In our tests an imbalance of under 0.2 electron followed the gradient poorly. In a few test crystals an s electron was worth about −19 mm/s of shift, and a p electron +1.", "The remaining notes are on the crystal's structure and ground state.", "The magnetic order is undecided, since the runs disagree on how the lowest states rank."]}, "run_times": {"this_property": ["r²SCAN single point with electric field gradients, 2 runs (14 atoms, spin-polarised): 62 s (420 k-points) and 98 s (864 k-points) on 16 vCPUs (AMD EPYC).", "r²SCAN single point (14 atoms, 400 k-points, spin-polarised): 71 s on 16 vCPUs (AMD EPYC).", "Together these used 62 vCPU-minutes."]}}